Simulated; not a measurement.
{"series": "The ions of RuCpEt(CO)ₙ, in the gas", "what_changes": "the number of CO ligands, n", "about": "These values are gathered from the members' own records, and the series may have further members that aren't given here. A pair of members is compared in the methods that have both. The methods disagree on it if two put it in opposite orders, each by more than any stated margin, and it's otherwise too close to tell if one is within that margin. Signs are counted likewise. A percentage is null where the mean size is within the margin. Agreement between methods doesn't show that they're right.", "quantities": [{"quantity": "the vertical ionisation energy, in eV", "methods_and_checks": ["Single points in PySCF, in a triple-zeta basis with diffuse functions (quadruple zeta for CCSD(T)), on ωB97X-D3(BJ) structures, with a shared spin–orbit shift and, unless the value is vertical, zero-point energy. A member may never have been made. The check that follows covers only the members that are marked as within it. On 24 measured vertical ionisation energies of transition metals' compounds (d⁰ and d¹⁰ halides and oxides, metallocenes and two carbonyls), ωB97M-V is off by a mean of 0.22 eV (2.3%), which passes the limit of 5% that was set beforehand, as do its trends."], "members": [{"member": "RuCpEt", "note": "RuCpEt has 1 further Ru–C contact at a bonding distance (2.30 Å) and 1 further Ru–H contact at a bonding distance (1.82 Å).", "ωB97M-V": 6.81, "PBE0-D3(BJ)": 6.72, "r²SCAN-D4": 6.67, "B2GP-PLYP-D3(BJ)": 6.87, "CCSD(T)": 6.89}, {"member": "RuCpEt(CO)", "note": "RuCpEt(CO) has 1 further Ru–C contact at a bonding distance (2.25 Å) and 1 further Ru–H contact at a bonding distance (1.74 Å).", "ωB97M-V": 7.54, "PBE0-D3(BJ)": 7.48, "r²SCAN-D4": 7.46, "B2GP-PLYP-D3(BJ)": 7.69}, {"member": "RuCpEt(CO)2", "note": "In B2GP-PLYP-D3(BJ), RuCpEt(CO)2⁺ at the neutral's structure slid away from the electronic state that it started in.", "ωB97M-V": 8.13, "PBE0-D3(BJ)": 8.04, "r²SCAN-D4": 7.96, "B2GP-PLYP-D3(BJ)": 8.38}], "agreement": {"margin": 0.05, "all methods": {"on_each_member's_sign": {"agree": 3, "disagree": 0}, "on_each_pair's_order": {"agree": 3, "disagree": 0}}, "PBE0-D3(BJ) against ωB97M-V": {"on_each_member's_sign": {"agree": 3, "disagree": 0}, "on_each_pair's_order": {"agree": 3, "disagree": 0}, "mean_difference": -0.08, "mean_absolute_difference_as_percent_of_the_mean_size": 1.1, "mean_absolute_difference_in_changes_between_members_as_percent_of_their_mean_size": 2.3}, "r²SCAN-D4 against ωB97M-V": {"on_each_member's_sign": {"agree": 3, "disagree": 0}, "on_each_pair's_order": {"agree": 3, "disagree": 0}, "mean_difference": -0.13, "mean_absolute_difference_as_percent_of_the_mean_size": 1.7, "mean_absolute_difference_in_changes_between_members_as_percent_of_their_mean_size": 6.8}, "B2GP-PLYP-D3(BJ) against ωB97M-V": {"on_each_member's_sign": {"agree": 3, "disagree": 0}, "on_each_pair's_order": {"agree": 3, "disagree": 0}, "mean_difference": 0.153, "mean_absolute_difference_as_percent_of_the_mean_size": 2.0, "mean_absolute_difference_in_changes_between_members_as_percent_of_their_mean_size": 14.4}}}, {"quantity": "the adiabatic ionisation energy, in eV", "methods_and_checks": ["Single points in PySCF, in a triple-zeta basis with diffuse functions (quadruple zeta for CCSD(T)), on ωB97X-D3(BJ) structures, with a shared spin–orbit shift and, unless the value is vertical, zero-point energy. A member may never have been made. Each ion has the lowest form that any start reached. Other isomers weren't searched for, and may lie lower. The check that follows covers only the members that are marked as within it. On 23 measured adiabatic ionisation energies of transition metals' compounds (small oxides, carbonyls, Cp compounds and three monofluorides), ωB97M-V is off by a mean of 0.22 eV (2.9%), which passes the limit of 5% that was set beforehand, as do its trends."], "members": [{"member": "RuCpEt", "note": "RuCpEt has 1 further Ru–C contact at a bonding distance (2.30 Å) and 1 further Ru–H contact at a bonding distance (1.82 Å).", "ωB97M-V": 6.51, "PBE0-D3(BJ)": 6.44, "r²SCAN-D4": 6.4, "B2GP-PLYP-D3(BJ)": 6.55, "CCSD(T)": 6.61}, {"member": "RuCpEt(CO)", "note": "RuCpEt(CO) has 1 further Ru–C contact at a bonding distance (2.25 Å) and 1 further Ru–H contact at a bonding distance (1.74 Å).", "ωB97M-V": 7.04, "PBE0-D3(BJ)": 7.03, "r²SCAN-D4": 7.03, "B2GP-PLYP-D3(BJ)": 7.17}, {"member": "RuCpEt(CO)2", "ωB97M-V": 7.6, "PBE0-D3(BJ)": 7.66, "r²SCAN-D4": 7.68, "B2GP-PLYP-D3(BJ)": 7.8}], "agreement": {"margin": 0.05, "all methods": {"on_each_member's_sign": {"agree": 3, "disagree": 0}, "on_each_pair's_order": {"agree": 3, "disagree": 0}}, "PBE0-D3(BJ) against ωB97M-V": {"on_each_member's_sign": {"agree": 3, "disagree": 0}, "on_each_pair's_order": {"agree": 3, "disagree": 0}, "mean_difference": -0.00667, "mean_absolute_difference_as_percent_of_the_mean_size": 0.7, "mean_absolute_difference_in_changes_between_members_as_percent_of_their_mean_size": 11.9}, "r²SCAN-D4 against ωB97M-V": {"on_each_member's_sign": {"agree": 3, "disagree": 0}, "on_each_pair's_order": {"agree": 3, "disagree": 0}, "mean_difference": -0.0133, "mean_absolute_difference_as_percent_of_the_mean_size": 0.9, "mean_absolute_difference_in_changes_between_members_as_percent_of_their_mean_size": 17.4}, "B2GP-PLYP-D3(BJ) against ωB97M-V": {"on_each_member's_sign": {"agree": 3, "disagree": 0}, "on_each_pair's_order": {"agree": 3, "disagree": 0}, "mean_difference": 0.123, "mean_absolute_difference_as_percent_of_the_mean_size": 1.7, "mean_absolute_difference_in_changes_between_members_as_percent_of_their_mean_size": 14.7}}}, {"quantity": "the adiabatic electron affinity, in eV", "methods_and_checks": ["Single points in PySCF, in a triple-zeta basis with diffuse functions (quadruple zeta for CCSD(T)), on ωB97X-D3(BJ) structures, with a shared spin–orbit shift and, unless the value is vertical, zero-point energy. A member may never have been made. Each ion has the lowest form that any start reached. Other isomers weren't searched for, and may lie lower. The check that follows covers only the members that are marked as within it. On 36 measured adiabatic electron affinities of transition metals' compounds (mostly oxides and carbonyls, with only two halides), ωB97M-V is off by a mean of 0.20 eV (9.8%), which passes the limit of 12% that was set beforehand, as do its trends."], "members": [{"member": "RuCpEt", "note": "RuCpEt has 1 further Ru–C contact at a bonding distance (2.30 Å) and 1 further Ru–H contact at a bonding distance (1.82 Å).", "ωB97M-V": 0.42, "PBE0-D3(BJ)": 0.41, "r²SCAN-D4": 0.5, "B2GP-PLYP-D3(BJ)": 0.46, "CCSD(T)": 0.49}, {"member": "RuCpEt(CO)", "note": "RuCpEt(CO) has 1 further Ru–C contact at a bonding distance (2.25 Å) and 1 further Ru–H contact at a bonding distance (1.74 Å). RuCpEt(CO)⁻ has 1 stretched or broken Ru–H bond (3.24 Å). So this value isn't comparable with an intact ion's.", "ωB97M-V": 0.69, "PBE0-D3(BJ)": 0.68, "r²SCAN-D4": 0.79, "B2GP-PLYP-D3(BJ)": 0.68}, {"member": "RuCpEt(CO)2", "ωB97M-V": 0.09, "PBE0-D3(BJ)": 0.21, "r²SCAN-D4": 0.39, "B2GP-PLYP-D3(BJ)": 0.12}], "agreement": {"margin": 0.05, "all methods": {"on_each_member's_sign": {"agree": 3, "disagree": 0}, "on_each_pair's_order": {"agree": 3, "disagree": 0}}, "PBE0-D3(BJ) against ωB97M-V": {"on_each_member's_sign": {"agree": 3, "disagree": 0}, "on_each_pair's_order": {"agree": 3, "disagree": 0}, "mean_difference": 0.0333, "mean_absolute_difference_as_percent_of_the_mean_size": 11.7, "mean_absolute_difference_in_changes_between_members_as_percent_of_their_mean_size": 21.7}, "r²SCAN-D4 against ωB97M-V": {"on_each_member's_sign": {"agree": 3, "disagree": 0}, "on_each_pair's_order": {"agree": 3, "disagree": 0}, "mean_difference": 0.16, "mean_absolute_difference_as_percent_of_the_mean_size": 40.0, "mean_absolute_difference_in_changes_between_members_as_percent_of_their_mean_size": 36.7}, "B2GP-PLYP-D3(BJ) against ωB97M-V": {"on_each_member's_sign": {"agree": 3, "disagree": 0}, "on_each_pair's_order": {"agree": 3, "disagree": 0}, "mean_difference": 0.02, "mean_absolute_difference_as_percent_of_the_mean_size": 6.7, "mean_absolute_difference_in_changes_between_members_as_percent_of_their_mean_size": 8.3}}}, {"quantity": "the peak of the total cross section for ionisation by electrons, in Å²", "methods_and_checks": ["The binary-encounter-Bethe (BEB) model, on PySCF's Hartree–Fock orbitals with its threshold moved to DFT's ionisation energy, or on G₀W₀'s levels from ωB97X-D3(BJ). Both have core potentials beyond Ne. On 1 measured peak cross section of a transition metal's compound, BEB on Hartree–Fock's levels is off by 0.30 Å² (2.0%), but that is too few to judge."], "members": [{"member": "RuCpEt", "note": "RuCpEt has 1 further Ru–C contact at a bonding distance (2.30 Å) and 1 further Ru–H contact at a bonding distance (1.82 Å).", "BEB on Hartree–Fock's levels": 22.8, "BEB on G₀W₀'s levels": 26.9}, {"member": "RuCpEt(CO)", "note": "RuCpEt(CO) has 1 further Ru–C contact at a bonding distance (2.25 Å) and 1 further Ru–H contact at a bonding distance (1.74 Å).", "BEB on Hartree–Fock's levels": 24.3, "BEB on G₀W₀'s levels": 28.5}, {"member": "RuCpEt(CO)2", "BEB on Hartree–Fock's levels": 25.8, "BEB on G₀W₀'s levels": 30.5}], "agreement": {"BEB on G₀W₀'s levels against BEB on Hartree–Fock's levels": {"on_each_member's_sign": {"agree": 3, "disagree": 0}, "on_each_pair's_order": {"agree": 3, "disagree": 0}, "mean_difference": 4.33, "mean_absolute_difference_as_percent_of_the_mean_size": 17.8, "mean_absolute_difference_in_changes_between_members_as_percent_of_their_mean_size": 20.0}}}, {"quantity": "the mean static electronic polarisability, in Å³", "methods_and_checks": ["ωB97M-V without its VV10 term, in PySCF, with all electrons in x2c-TZVPPall and diffuse functions. The polarisability is the electronic part alone, from the dipole in small static fields. The check that follows covers only the members that are marked as within it. On 16 measured polarisabilities (of hydrides, halides, three metallocenes and OsO4), ωB97M-V is off by a mean of 0.31 Å³ (3.6%), which passes the limit of 6% that was set beforehand, as do its trends."], "members": [{"member": "RuCpEt", "note": "RuCpEt has 1 further Ru–C contact at a bonding distance (2.30 Å) and 1 further Ru–H contact at a bonding distance (1.82 Å).", "ωB97M-V": 16.7}, {"member": "RuCpEt(CO)", "note": "RuCpEt(CO) has 1 further Ru–C contact at a bonding distance (2.25 Å) and 1 further Ru–H contact at a bonding distance (1.74 Å).", "ωB97M-V": 18.6}, {"member": "RuCpEt(CO)2", "ωB97M-V": 20.8}]}]}